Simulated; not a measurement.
{"formula": "C15H14FNO4", "space_group": "Pc", "property": "electric field gradients and quadrupole couplings", "method": {"name": "r²SCAN+rVV10", "program": "dft", "known_error": "In our tests on 74 crystals, 83 quadrupole couplings of various elements lay typically 10% from the measured ones, and within 25% four times in five, though small ones can be far off."}, "notes": ["The gradients are for atoms at rest. Vzz is the tensor's principal value of largest size. A coupling is the size of eQVzz/h, for the isotope's tabulated quadrupole moment Q (Stone, IAEA, INDC(NDS)-0833, 2021). A site's number counts its element's sites in the structure's order.", "Our tests had no ²H, and no ¹⁴N in a molecule. Where water or a CH₃, NH₃ or NH₄ group turns, a measured coupling is an average, and can be far smaller.", "The remaining notes are on the crystal's structure and ground state.", "In a crystal of molecules, the gap in r²SCAN+rVV10 was typically 35 to 45% narrower than by G₀W₀ in our tests."], "caution": "Some of these results are doubtful; see the notes after them.", "values": {"sites": {"C1": {"Vzz_1e21_V_per_m2": 2.94, "asymmetry": 0.1}, "C2": {"Vzz_1e21_V_per_m2": 2.91, "asymmetry": 0.14}, "C3": {"Vzz_1e21_V_per_m2": 2.8, "asymmetry": 0.25}, "C4": {"Vzz_1e21_V_per_m2": 2.88, "asymmetry": 0.13}, "C5": {"Vzz_1e21_V_per_m2": 5.21, "asymmetry": 0.03}, "C6": {"Vzz_1e21_V_per_m2": 3.34, "asymmetry": 0.96}, "C7": {"Vzz_1e21_V_per_m2": 4.87, "asymmetry": 0.16}, "C8": {"Vzz_1e21_V_per_m2": -1.47, "asymmetry": 0.7}, "C9": {"Vzz_1e21_V_per_m2": -1.15, "asymmetry": 0.91}, "C10": {"Vzz_1e21_V_per_m2": -1.17, "asymmetry": 0.15}, "C11": {"Vzz_1e21_V_per_m2": 3.45, "asymmetry": 0.61}, "C12": {"Vzz_1e21_V_per_m2": 3.68, "asymmetry": 0.74}, "C13": {"Vzz_1e21_V_per_m2": 3.49, "asymmetry": 0.39}, "C14": {"Vzz_1e21_V_per_m2": 2.62, "asymmetry": 0.51}, "C15": {"Vzz_1e21_V_per_m2": 2.95, "asymmetry": 0.06}, "H1": {"Vzz_1e21_V_per_m2": 2.87, "asymmetry": 0.07, "isotope": "2H", "quadrupole_coupling_size_MHz": 0.198, "highest_NQR_line_MHz": 0.152}, "H2": {"Vzz_1e21_V_per_m2": 2.92, "asymmetry": 0.05, "isotope": "2H", "quadrupole_coupling_size_MHz": 0.202, "highest_NQR_line_MHz": 0.154}, "H3": {"Vzz_1e21_V_per_m2": 2.92, "asymmetry": 0.05, "isotope": "2H", "quadrupole_coupling_size_MHz": 0.202, "highest_NQR_line_MHz": 0.154}, "H4": {"Vzz_1e21_V_per_m2": 2.75, "asymmetry": 0.09, "isotope": "2H", "quadrupole_coupling_size_MHz": 0.19, "highest_NQR_line_MHz": 0.147}, "H5": {"Vzz_1e21_V_per_m2": 2.78, "asymmetry": 0.07, "isotope": "2H", "quadrupole_coupling_size_MHz": 0.192, "highest_NQR_line_MHz": 0.148}, "H6": {"Vzz_1e21_V_per_m2": 2.68, "asymmetry": 0.1, "isotope": "2H", "quadrupole_coupling_size_MHz": 0.185, "highest_NQR_line_MHz": 0.144}, "H7": {"Vzz_1e21_V_per_m2": 2.9, "asymmetry": 0.03, "isotope": "2H", "quadrupole_coupling_size_MHz": 0.2, "highest_NQR_line_MHz": 0.152}, "H8": {"Vzz_1e21_V_per_m2": 2.74, "asymmetry": 0.02, "isotope": "2H", "quadrupole_coupling_size_MHz": 0.189, "highest_NQR_line_MHz": 0.143}, "H9": {"Vzz_1e21_V_per_m2": 2.77, "asymmetry": 0.01, "isotope": "2H", "quadrupole_coupling_size_MHz": 0.191, "highest_NQR_line_MHz": 0.144}, "H10": {"Vzz_1e21_V_per_m2": 2.81, "asymmetry": 0.02, "isotope": "2H", "quadrupole_coupling_size_MHz": 0.195, "highest_NQR_line_MHz": 0.147}, "H11": {"Vzz_1e21_V_per_m2": 2.63, "asymmetry": 0.08, "isotope": "2H", "quadrupole_coupling_size_MHz": 0.182, "highest_NQR_line_MHz": 0.14}, "H12": {"Vzz_1e21_V_per_m2": 2.69, "asymmetry": 0.07, "isotope": "2H", "quadrupole_coupling_size_MHz": 0.186, "highest_NQR_line_MHz": 0.143}, "H13": {"Vzz_1e21_V_per_m2": 2.83, "asymmetry": 0.08, "isotope": "2H", "quadrupole_coupling_size_MHz": 0.195, "highest_NQR_line_MHz": 0.151}, "H14": {"Vzz_1e21_V_per_m2": 2.85, "asymmetry": 0.07, "isotope": "2H", "quadrupole_coupling_size_MHz": 0.197, "highest_NQR_line_MHz": 0.151}, "O1": {"Vzz_1e21_V_per_m2": -15.1, "asymmetry": 0.06, "isotope": "17O", "quadrupole_coupling_size_MHz": 9.32, "highest_NQR_line_MHz": 2.79}, "O2": {"Vzz_1e21_V_per_m2": 15.3, "asymmetry": 0.37, "isotope": "17O", "quadrupole_coupling_size_MHz": 9.48, "highest_NQR_line_MHz": 2.77}, "O3": {"Vzz_1e21_V_per_m2": -15.0, "asymmetry": 0.0, "isotope": "17O", "quadrupole_coupling_size_MHz": 9.28, "highest_NQR_line_MHz": 2.79}, "O4": {"Vzz_1e21_V_per_m2": -15.1, "asymmetry": 0.01, "isotope": "17O", "quadrupole_coupling_size_MHz": 9.33, "highest_NQR_line_MHz": 2.8}, "N": {"Vzz_1e21_V_per_m2": -5.73, "asymmetry": 0.21, "Vzz_axis": "at 89° to its shortest bond (to C)", "isotope": "14N", "quadrupole_coupling_size_MHz": 2.83, "highest_NQR_line_MHz": 2.28}, "F": {"Vzz_1e21_V_per_m2": 28.0, "asymmetry": 0.04}}}, "structure": {"cell": {"a": 13.035, "b": 5.81, "c": 8.44, "beta": 101.31}, "sites": [["C", "2a", 0, -0.0045, 0], ["C", "2a", 0.0191, 0.4192, 0.1547], ["C", "2a", 0.0852, 0.0389, 0.1234], ["C", "2a", 0.0951, 0.251, 0.201], ["C", "2a", 0.2696, 0.3583, 0.9865], ["C", "2a", 0.3791, 0.1251, 0.8657], ["C", "2a", 0.4781, 0.1224, 0.7964], ["C", "2a", 0.4954, 0.3159, 0.68], ["C", "2a", 0.5757, 0.2078, 0.9201], ["C", "2a", 0.5835, 0.418, 0.8133], ["C", "2a", 0.6743, 0.0726, 0.9179], ["C", "2a", 0.6906, 0.4055, 0.7723], ["C", "2a", 0.837, 0.1179, 0.8096], ["C", "2a", 0.9246, 0.1645, 0.9511], ["C", "2a", 0.9344, 0.3766, 0.0298], ["H", "2a", 0.0252, 0.4165, 0.7169], ["H", "2a", 0.1444, 0.0925, 0.6589], ["H", "2a", 0.1613, 0.2819, 0.2981], ["H", "2a", 0.1983, 0.2832, 0.917], ["H", "2a", 0.2602, 0.5417, 0.0044], ["H", "2a", 0.2912, 0.2689, 0.1017], ["H", "2a", 0.4289, 0.4274, 0.6389], ["H", "2a", 0.524, 0.2467, 0.5766], ["H", "2a", 0.5658, 0.231, 0.0439], ["H", "2a", 0.568, 0.4133, 0.358], ["H", "2a", 0.8298, 0.0662, 0.2838], ["H", "2a", 0.8508, 0.2056, 0.7013], ["H", "2a", 0.8751, 0.5079, -0.0054], ["H", "2a", 0.992, 0.17, 0.4397], ["O", "2a", 0.3328, 0.0458, 0.3932], ["O", "2a", 0.354, 0.3396, 0.8984], ["O", "2a", 0.6965, 0.1152, 0.4774], ["O", "2a", 0.7315, 0.4581, 0.1957], ["N", "2a", 0.7361, 0.1994, 0.8348], ["F", "2a", 0.4866, 0.0975, 0.2368]], "relaxed_in": "r²SCAN+rVV10", "starting_structure": "a measured one from the Crystallography Open Database"}, "ground_state": {"method": "r²SCAN+rVV10", "program": "dft", "energy_above_hull_meV_per_atom": 246, "magnetic_order": "none"}, "notes_on_the_results": {"notes": ["By Löwdin's projections, N's p orbital along the axis of Vzz holds 1.50 electrons, and the two across it 1.20 each on average. These counts move charge from anions to cations, so they compare only between sites with like neighbours, and to about 0.03 electron. In our tests such counts followed large changes of a gradient, but not always those of about 10%.", "Where the asymmetry is near 1, Vzz's sign and axis say little.", "The remaining notes are on the crystal's structure and ground state.", "Its volume ends 9% smaller than in the measured structure from which it began. The calculation leaves out thermal and zero-point expansion."]}, "run_times": {"this_property": ["r²SCAN+rVV10 single point with electric field gradients (70 atoms, 72 k-points): 24 s on 16 vCPUs (AMD EPYC).", "r²SCAN+rVV10 single point (70 atoms, 72 k-points): 79 s on 16 vCPUs (Intel Xeon).", "Together these used 27 vCPU-minutes."]}}